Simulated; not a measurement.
{"formula": "Pd2ZrTe3", "space_group": "P2_1/m", "property": "one free layer's structure and bands, and the energy to peel it off the crystal", "method": {"name": "r²SCAN+rVV10", "program": "dft", "known_error": "In our tests its exfoliation energies lay within the wide scatter of measurements for three crystals and 35% under the one measurement for a fourth, and of gapless layers only graphene has been compared, whose work function it put 0.3 eV too low."}, "notes": ["The layer's values leave out spin–orbit coupling.", "The shortest contact between the crystal's layers is Te–Te.", "The layer was relaxed with about 14 Å of vacuum between its images, keeping its symmetry, and wasn't tested for distortions or unstable vibrations. Its cell is converged to about 0.3% by its stress, with any steps made between relaxations in fixed cells.", "The space group and the ground state are the bulk crystal's, as are the sizes of the errors in the later notes, though their warnings about the method hold for the layer too."], "values": {"exfoliation_energy_meV_per_Å2": 26.5, "exfoliation_energy_meV_per_atom": 102, "layer_band_gap_eV": 0.0, "layer_states_at_fermi_level_per_eV_per_atom": 0.78, "layer_work_function_eV": 5.21, "layer_magnetic_order": "none", "layer_thickness_between_outermost_nuclei_Å": 3.97, "layer_strain_when_freed_percent": -0.9, "layer_spacing_in_the_crystal_Å": 6.67, "shortest_contact_between_layers_Å": 3.73}, "structure": {"free_layer": {"layer_group_in_its_standard_setting": "p2_1/m11", "cell": {"a": 3.983, "b": 11.398, "gamma": 90.0}, "columns": ["element", "x", "y", "height_Å"], "atoms": [["Pd", 0.75, 0.968, -0.864], ["Pd", 0.25, 0.4142, -0.075], ["Pd", 0.75, 0.5858, 0.075], ["Pd", 0.25, 0.0319, 0.864], ["Zr", 0.75, 0.2071, -0.091], ["Zr", 0.25, 0.7929, 0.091], ["Te", 0.25, 0.0891, -1.984], ["Te", 0.75, 0.747, -1.932], ["Te", 0.75, 0.4036, -1.809], ["Te", 0.25, 0.5964, 1.809], ["Te", 0.25, 0.253, 1.932], ["Te", 0.75, 0.9109, 1.984]], "relaxed_in": "r²SCAN+rVV10"}, "bulk_crystal": {"cell": {"a": 7.452, "b": 4.02, "c": 10.548, "beta": 102.65}, "sites": [["Pd", "2e", 0.0608, 0.25, 0.4282], ["Pd", "2e", 0.5927, 0.25, 0.0878], ["Zr", "2e", 0.205, 0.25, 0.7055], ["Te", "2e", 0.5842, 0.25, 0.8307], ["Te", "2e", 0.7066, 0.25, 0.488], ["Te", "2e", 0.9678, 0.25, 0.1638]], "relaxed_in": "r²SCAN+rVV10", "starting_structure": "a calculated one from the Alexandria database"}}, "ground_state": {"method": "r²SCAN+rVV10", "program": "dft", "energy_above_hull_meV_per_atom": 50, "magnetic_order": "none"}, "run_times": {"this_property": ["r²SCAN+rVV10 single point, 13 runs (12 atoms): from 12 s (70 k-points, cell with vacuum) to 1.7 min (700 k-points) on 16 vCPUs, summing to 10 min.", "r²SCAN+rVV10 relaxation in a fixed cell, 4 runs (12 atoms, 70 k-points, cell with vacuum): from 17 s (6 steps) to 34 s (5 steps) on 16 vCPUs, summing to 91 s.", "r²SCAN+rVV10 single point with band energies (12 atoms, 70 k-points, bands at 111 k-points, cell with vacuum): 68 s on 16 vCPUs (Intel Xeon).", "Together these used 3.4 vCPU-hours."]}}